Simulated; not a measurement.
{"material": "amorphous Si₅₅Al₃₄Mg₁₁ oxide", "nominal_atomic_percent": {"Al": 12.5, "Mg": 4.04, "O": 63.24, "Si": 20.22}, "how_its_cells_were_made": "The learned potential PET-MAD-S 1.6 cooled 6 melts of about 99 atoms (starting temperature 4000 to 4200 K) at 88 to 93 K/ps, with its pressure corrected to DFT's, to 45% of their starting temperature, and then to 300 K in a few ps. VASP, in r²SCAN+rVV10 without spin, then relaxed each glass's atoms and volume at 0 K. Springs kept the hot anions from pairing. So fast a quench leaves more disorder than a real glass has, and the composition may really crystallise or unmix.", "cell": "Number 2 of 6. One cell's values scatter about the glass's.", "atoms_in_the_cell": {"Al": 12, "Mg": 4, "O": 62, "Si": 20}, "structure": {"method": "A learned potential's quench, last relaxed in r²SCAN+rVV10 by our DFT code.", "cubic_cell_side_angstrom": 11.102, "positions_angstrom": {"Al": [[9.6, 8.7, 2.79], [10.1, 0.42, 1.08], [6.84, 7.63, 2.15], [5.98, 5.82, 4.38], [9.73, 6.32, 1.52], [0.82, 9.16, 5.33], [4.36, 5.99, 6.75], [5.58, 4.35, 2.08], [0.88, 7.09, 10.73], [8.48, 9.39, 8.03], [6.32, 5.52, 11.03], [3.95, 2.94, 0.47]], "Mg": [[2.75, 3.9, 3.19], [3.15, 6.88, 3.76], [8.89, 6.47, 9.61], [6.28, 10.42, 7.12]], "O": [[0.45, 4.11, 6.67], [0.24, 8.85, 6.91], [9.57, 8.31, 8.81], [4.91, 6.8, 8.16], [4.53, 1.61, 10.72], [6.56, 1.35, 3.69], [0.49, 1.77, 8.94], [2.12, 10.28, 5.11], [2.97, 5.06, 6.61], [5.91, 8.75, 1.28], [1.99, 10.09, 2.51], [5.47, 0.18, 1.66], [10.75, 7.22, 2.73], [3.96, 0.51, 3.69], [4.63, 5.13, 3.44], [6.17, 7.55, 3.85], [10.27, 6.56, 10.99], [4.62, 2.65, 2.26], [8.54, 7.6, 1.78], [7.55, 6.36, 7.89], [2.87, 0.62, 8.99], [4.43, 10.12, 10.63], [0.76, 0.27, 0.65], [8.95, 0.9, 2.28], [1.04, 7.56, 9.08], [6.32, 6.04, 1.59], [7.12, 3.56, 2.05], [9.62, 1.19, 10.69], [4.38, 7.12, 5.38], [2.22, 3.22, 4.82], [7.02, 3.76, 7.98], [9.4, 3.2, 9.04], [5.53, 9.66, 5.62], [10.42, 6.33, 7.55], [5.01, 4.36, 0.32], [2.42, 3.46, 1.27], [5.57, 0.36, 8.71], [10.39, 9.45, 4.43], [8.69, 0.49, 4.89], [7.01, 10.62, 10.79], [1.75, 5.63, 3.21], [10.65, 5.83, 4.92], [6.02, 5.27, 6.11], [8.85, 4.68, 6.38], [2.5, 3.17, 9.96], [3.91, 8.9, 3.65], [1.44, 7.67, 4.59], [7.73, 4.71, 10.31], [6.66, 7.01, 10.15], [10.42, 9.78, 1.66], [2.47, 2.61, 7.37], [0.07, 3.38, 10.97], [1.34, 8.51, 0.55], [7.16, 2.07, 9.93], [8.14, 9.32, 3.6], [1.69, 5.58, 11.01], [6.77, 8.81, 8.25], [9.49, 4.78, 2.19], [7.55, 5.28, 3.96], [8.03, 11.07, 8.37], [8.41, 9.44, 6.31], [8.73, 2.91, 3.97]], "Si": [[2.98, 10.31, 3.76], [2.03, 3.75, 6.29], [7.06, 0.52, 9.54], [2.07, 2.04, 8.79], [0.57, 6.5, 3.87], [10.4, 5.19, 6.38], [4.25, 0.39, 9.76], [7.83, 3.4, 9.36], [8.27, 4.15, 3.02], [8.86, 9.98, 4.88], [6.34, 7.31, 8.61], [0.98, 9.89, 1.26], [5.7, 10.13, 0.58], [1.55, 4.01, 11.09], [8.23, 1.41, 3.61], [5.1, 8.48, 4.72], [7.4, 4.98, 7.0], [10.98, 7.81, 8.05], [5.19, 1.19, 2.85], [10.45, 2.32, 9.94]]}}, "density": {"method": "The volume that VASP's r²SCAN+rVV10 gave after the learned potential's quench.", "known_error": "It was 4% from the measured density (root mean square) in 45 oxide glasses and dense films.", "g_per_cm3": 2.4}, "thermal_conductivity": {"method": "Calculated by the harmonic theory of Allen and Feldman, in r²SCAN+rVV10 without spin, by our plane-wave PAW DFT code. That relaxed the cell's atoms again at its volume, to 0.003 eV/Å, and found its force constants by perturbation theory, at 500 eV and Γ. They were interpolated to 4×4×4 wavevectors, with the long-ranged forces of the Born charges. A mode's diffusivity sums its couplings to the others by the heat flux, and we gave that sum's delta function a Gaussian's standard deviation of 1.5 meV, which is four spacings of the lower half of the modes. The modes have Bose–Einstein statistics, and the structure is frozen at every temperature. Anharmonicity, the long free paths of sound waves, any electrons' heat and a film's interfaces are left out.", "known_error": "It usually reads low, and it failed its check on films. For about 55 bulk oxide glasses at room temperature, it gave a median 0.8 of the measured value, and 0.65 to 1.1 for eight in ten. About a quarter of those were measured as diffusivities, which we multiplied by our own heat capacities. For 19 oxide and nitride films the median was 0.8 too, but that range was 0.5 to 1.6, and it predicted the changes between one laboratory's films no better than assuming none. In–Zn and In–Ga–Zn oxides read 0.45 to 0.75, and no oxide of Hf or Zr could be checked. Other temperatures are nearly unchecked, and the cold values can be much lower still, as Si₃N₄'s was at 100 K.", "at_300_k_w_per_m_k": 0.879, "along_x_y_and_z_at_300_k_w_per_m_k": [0.948, 0.849, 0.84], "by_temperature_w_per_m_k": {"100 K": 0.416, "150 K": 0.594, "200 K": 0.72, "250 K": 0.811, "300 K": 0.879, "400 K": 0.97, "500 K": 1.03, "600 K": 1.06}}, "dielectric_response": {"method": "Perturbation theory in r²SCAN+rVV10 by our DFT code, on a shifted 2×2×2 mesh, with the ions' part from the harmonic modes at Γ. One soft mode can dominate that part in a cell.", "known_error": "These weren't themselves checked against measurements. In 356 oxide cells both constants were a median 2% above those of a method in VASP, whose static constant erred by about 25% against measured oxides. That one was 1.6 to 1.8 times too high for five of nine films with much La or Zr, and only 0.4 to 0.6 of the four highest measured constants, those of Nb₂O₅, SrTa₂O₆, LaLuO₃ and a bismuth borate.", "electronic_dielectric_constant": 2.28, "static_dielectric_constant": 5.75, "mean_born_charges_e": {"Al": 2.61, "Mg": 2.02, "O": -1.63, "Si": 3.09}}, "run_times": ["r²SCAN+rVV10 relaxation, perturbation theory with a field and Allen–Feldman sums in our DFT code (98 atoms): 376 s on 16 vCPUs (AMD EPYC)."]}